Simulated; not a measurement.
{"formula": "YIr2B2", "space_group": "Fddd", "property": "orbital make-up of the electronic states", "method": {"name": "r²SCAN, with Löwdin's projections of the states", "program": "our DFT code", "known_error": "In our tests on 61 crystals, our DFT code and VASP agreed within 0.05 eV on a centre and 1 point on a share nine times in ten, but another choice of orbitals often changes a share by 10 to 60% of itself, and typically moves a centre by 0.1 eV, or by 0.3 for an early metal's d and 0.7 for a metal's p."}, "notes": ["Our DFT code projects the states on free atoms' orbitals, made orthogonal by Löwdin's method, and our own script averages over energy, so counts and shares are approximate.", "A shell's centre is the mean energy of the middle 80% of its filled states, over all its element's atoms, and its marks are the means around their 10% and 90% points. Its count includes its share of the bonds, so a formally empty shell has one too.", "Energies are from the Fermi level, and states are counted down to −12 eV, or −17 for Y 4d and B 2p. A shell may have gaps between its marks, so its centre is a mean and needn't be a level. Weight in a distant band can pull a mark far out, and the centre too.", "Densities of states are of both spins, and are converged to about 5%, except beside narrow peaks and in dips. Those at the Fermi level are averaged over about 0.1 eV, so beside a steep edge they take in its tail.", "The rest of the states lies in shells that aren't named, such as most elements' outer s, or in no orbital, as between the atoms. Most metals' empty p shells aren't projected on, so their neighbours' counts and shares take in part of that weight.", "The d shell of Y is wide enough to take in part of the neighbours' states, so its weight in the filled states and at the Fermi level can be too high.", "These states are calculated without spin–orbit coupling, which would split Ir 5d."], "structure": {"origin_choice": 2, "cell": {"a": 5.776, "b": 9.294, "c": 10.849}, "sites": [["Y", "8a", 0.125, 0.125, 0.125], ["Ir", "16g", 0.125, 0.125, 0.4977], ["B", "16f", 0.125, 0.4447, 0.125]], "relaxed_in": "r²SCAN", "starting_structure": "a measured one from the Crystallography Open Database"}, "values": {"filled_shells": {"Y 4d": {"electrons_per_atom": 1.8, "centre_eV": -3.42, "lower_mark_eV": -8.2, "upper_mark_eV": -0.3}, "Ir 5d": {"electrons_per_atom": 7.8, "centre_eV": -4.2, "lower_mark_eV": -7.4, "upper_mark_eV": -2.0}, "B 2p": {"electrons_per_atom": 2.5, "centre_eV": -4.65, "lower_mark_eV": -7.2, "upper_mark_eV": -1.5}}, "states_at_the_fermi_level_per_eV_per_atom": 0.42, "mean_states_per_eV_per_atom_in_ranges_from_the_fermi_level": {"−1.5 to 0 eV": 0.25, "−0.3 to 0 eV": 0.35, "0 to 0.3 eV": 0.5, "0 to 1.5 eV": 0.39}, "shares_at_the_fermi_level_percent": {"Y 4d": 41, "Ir 5d": 28, "B 2p": 19, "the rest": 12}, "states_at_the_fermi_level_per_eV_per_atom_of_its_element": {"Y 4d": 0.87, "Ir 5d": 0.29, "B 2p": 0.2}}, "ground_state": {"method": "r²SCAN", "program": "our DFT code", "energy_above_hull_meV_per_atom": 0, "magnetic_order": "none"}, "notes_on_the_results": {"notes": ["Within 1.5 eV of the Fermi level the density of states, per eV and atom and averaged over about 0.1 eV, is highest (0.52) at +0.15 eV. It stays above half of that from −0.42 to +1.33 eV. Within 1.5 eV of the Fermi level it is lowest (0.18) at −0.55 eV."]}, "run_times": {"this_property": ["Our DFT code, r²SCAN single point with density of states (10 atoms, 8×8×8 k-mesh, 15×15×15 k-mesh for the density of states): 13 s on 16 vCPUs (AMD EPYC)."]}}